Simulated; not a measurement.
{"formula": "HfNiRu2B", "space_group": "P4/mmm", "property": "magnetic moments under pressure", "method": {"name": "r²SCAN, from cells of slightly less and more volume with the shape and atoms relaxed, at 0 K", "program": "dft", "known_error": "In our tests of r²SCAN on three strongly magnetic metals, the net moment's fall with pressure was within 12% of the measured one in two of them, but three times too small in YFe₂, and in 29 crystals whose d ln m/d ln V was 1 or more, another meta-GGA found no magnetic order in half, and typically differed by a factor of two in the rest."}, "notes": ["The values leave out spin–orbit coupling."], "caution": "The crystal's structure or ground state is in some doubt; see the notes after the results.", "values": {"log_moment_slope_with_log_volume": 1.2, "hydrostatic_bulk_modulus_GPa": 239}, "structure": {"cell": {"a": 4.124, "c": 3.826}, "sites": [["Hf", "1a", 0, 0, 0], ["Ni", "1c", 0.5, 0.5, 0], ["Ru", "2e", 0, 0.5, 0.5], ["B", "1d", 0.5, 0.5, 0.5]], "relaxed_in": "r²SCAN", "starting_structure": "a calculated one from the Alexandria database"}, "ground_state": {"method": "r²SCAN", "program": "dft", "energy_above_hull_meV_per_atom": 35, "magnetic_order": "ferromagnetic"}, "notes_on_the_results": {"notes": ["With 2% less and more volume (steps of 0.02 in ln V), and the shape and atoms relaxed, in the same magnetic order, the pressure changes by +4.99 and −4.58 GPa, which is a bulk modulus of 239 GPa. Each 1% of volume changes a by 0.32% and c by 0.36%.", "The integral of the spin density's size, which is 0.28 μB per atom, changes by −2.34% when squeezed and by +2.47% when stretched, so d ln m/d ln V is 1.20. The net moment changes by −0.009 and +0.010 μB per formula unit.", "The remaining notes are on the crystal's structure and ground state.", "DFT often gives a metal weak moments that the real one lacks, so this one's may not be real."]}, "run_times": {"this_property": ["r²SCAN relaxation in a fixed cell, 5 runs (5 atoms, 1,296 k-points, spin-polarised, 1 step): 9 to 12 s each on 16 vCPUs, summing to 51 s."]}}